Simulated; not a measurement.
{"formula": "CoSb3", "space_group": "Im-3", "property": "the gap and the moments in a hybrid functional", "method": {"name": "a hybrid functional, starting from the crystal as relaxed in r²SCAN", "program": "dft", "settings": {"hybrid": "r2SCANh"}, "run_in": "r²SCANh", "as_run": ["The DFT code calculated the crystal as relaxed in r²SCAN, with no atom moved, in r²SCANh, which has 10% exact exchange at every range, with the rest of exchange and correlation from r²SCAN."], "in_general": "Bands and any moments are made self-consistent in the hybrid from the ground state's magnetic order, with atoms held and without spin–orbit coupling. The less a crystal screens, the more exact exchange it needs. In our tests against 125 nonmagnetic solids' measured gaps, HSE06 was mostly nearer where PBE0 gave under 5 eV, which averaged 0.5 too wide. PBE0 was nearer above. Beyond 6.5 eV both fell short. The DFT code gives the levels and the moments, and our own scripts find the band edges among them.", "caveats": ["If this gap lies between the filled and the empty d levels of Co, a hybrid may overstate it, since in pyrite HSE06 sets such levels over 1 eV farther apart than GW does (Zhang and Jiang, 2021, Front. Chem. 9, 747972)."]}, "notes": ["The DFT code calculated the crystal as relaxed in r²SCAN, with no atom moved, in r²SCANh, which has 10% exact exchange at every range, with the rest of exchange and correlation from r²SCAN."], "values": {"band_gap_by_r²SCANh_in_eV": 0.84}, "structure": {"cell": {"a": 9.056}, "sites": [["Co", "8c", 0.25, 0.25, 0.25], ["Sb", "24g", 0, 0.1586, 0.334]], "relaxed_in": "r²SCAN", "starting_structure": "a measured one from the Crystallography Open Database"}, "notes_on_the_results": {"notes": ["Band gap (r²SCANh): 0.84 eV, direct, at Γ. If this gap lies between the filled and the empty d levels of Co, a hybrid may overstate it, since in pyrite HSE06 sets such levels over 1 eV farther apart than GW does (Zhang and Jiang, 2021, Front. Chem. 9, 747972). r²SCAN's own gap is 0.43 eV, and direct."]}, "run_times": {"this_calculation": ["r²SCANh single point (16 atoms, 4×4×4 k-mesh): 98 s on 16 vCPUs (AMD EPYC).", "r²SCANh single point with band energies (16 atoms, 4×4×4 k-mesh, bands at 4 k-points): 1.9 min on 16 vCPUs (AMD EPYC).", "Together these used 57 vCPU-minutes."]}}